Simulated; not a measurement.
{"formula": "Ga4SiO8", "space_group": "C2/m", "property": "point defect", "of": {"defect": "interstitial H"}, "method": {"name": "HSE06 supercell at one k-point, with the atoms held where r²SCAN left them after a search in PBEsol, and corrected for its size", "program": "VASP 6.6.1, with our DFT code for the band gap and the permittivities, and pydefect 0.10.1 for the correction", "known_error": "Hydrogen's levels were 0.09 eV from measured ones on average in eight semiconductors, though in wide gaps it came out deep where a shallow state is also seen."}, "notes": ["Charges from +1 to −1 were calculated, in a supercell of 78 atoms whose images lie 9.6 Å apart. There, at one mean-value k-point, away from Γ, VASP relaxed ten defect structures with PBEsol, and then, with r²SCAN, the best at each charge that the defect held. A relaxation stops, often at its first step in the second functional, once it is predicted to gain under 4 meV more in the first or 8 meV in the second, and that gain is counted. One that runs out of steps may have up to 50 meV left. The size correction (after Kumagai and Oba) uses a static permittivity of 8.8 to 12.5 by axis.", "Only its likeliest places were calculated, so a lower one may have been missed. Only the nearest neighbours are listed, so longer bonds may be left out.", "The remaining notes are on the crystal's structure and ground state.", "The gap in r²SCAN is typically 20 to 30% too narrow, by our tests."], "caution": "Some of these results are doubtful; see the notes after them.", "structure": {"cell": {"a": 12.291, "b": 2.942, "c": 9.311, "beta": 126.2}, "sites": [["Ga", "4i", 0.2435, 0, 0.6434], ["Ga", "4i", 0.461, 0, 0.2774], ["Si", "2a", 0, 0, 0], ["O", "4i", 0.1156, 0, 0.7031], ["O", "4i", 0.1523, 0, 0.2066], ["O", "4i", 0.3544, 0, 0.5367], ["O", "4i", 0.4447, 0, 0.0681]], "relaxed_in": "r²SCAN", "starting_structure": "a calculated one from the Alexandria database"}, "values": {"host_band_gap_eV": 4.59, "stable_charges": null, "transition_levels": [{"charges": "+1/-1", "above_valence_band_eV": null, "below_conduction_band_eV": null}]}, "ground_state": {"method": "r²SCAN", "program": "our DFT code", "energy_above_hull_meV_per_atom": 65, "magnetic_order": "none"}, "notes_on_the_results": {"notes": ["VASP then ran HSE06 on two of the defect's structures and on the perfect cell, with the atoms held. Those are the states that were stable in r²SCAN or might become so, and the hybrid hasn't tested any other charge. The valence-band top is the perfect cell's highest level, moved by r²SCAN's step from its k-point to the true top, and the gap of 4.6 eV is HSE06's by our DFT code.", "As the Fermi level rises through the gap, the defect's charge seems to go from +1 to −1. (+1/−1) isn't settled: at a charge of 0, the search for a trapped electron found only one that has at most a quarter of its orbital on any one atom, and whose depth this method can't give. Such a carrier can still be a small polaron that one atom shares with its neighbours. By r²SCAN or r²SCAN+rVV10, with the self-interaction taken out, most that we examined had over two thirds of their orbital on seven atoms. Whatever that state's energy, the charges +1 and −1 cross 3.67 eV above the valence-band top and 0.93 eV below the conduction-band bottom, so the donor level is at least that deep. The charge of −1 may not be stable at all, since the state at a charge of 0 may lie lower.", "Counting from the valence-band top, the study from r²SCAN's energies, in the same gap, has (+1/−1) unsettled at 3.58 eV.", "At a charge of +1, it has 1 O at 0.99 Å. At a charge of −1, it has 1 Ga at 1.51 Å, and one Ga atom has moved 1.2 Å towards it.", "HSE06 often makes so wide a gap too narrow, by a few tenths of an eV or, in the widest, by over 2 eV, so levels may lie further from one edge or both than is given, and one just inside the true gap may be missed."]}, "run_times": {"this_property": ["Our DFT code, r²SCAN single point (13 atoms, 81 k-points): 6 s on 4 vCPUs (AMD EPYC).", "Our DFT code, HSE06 single point with band energies (13 atoms, 48 k-points, bands at 1 k-point): 34 s on 16 vCPUs (AMD EPYC).", "Our DFT code, r²SCAN single point with band energies (13 atoms, 144 k-points, bands at 4 k-points): 9 s on 4 vCPUs (AMD EPYC).", "Our DFT code, r²SCAN DFPT Γ-point phonons, permittivity and Born charges with their ground state (13 atoms, 81 k-points, further k-points of its own for the field's response): 24 s on 16 vCPUs (AMD EPYC).", "pydefect, finite-size charge corrections, 16 runs: 2 to 3 s each on 4 vCPUs (AMD EPYC), summing to 46 s.", "Its runs, timed or not, include those on the perfect crystal, and the semilocal search for the defect's structures."]}}